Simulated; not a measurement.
{"step": "Ti(CH3)(Cp)* → Ti(CH3)* + (Cp)*", "abbreviations": {"Cp": "cyclopentadienyl, C5H5"}, "face": "C54-TiSi₂(131)", "about": "Part of a network of reactions for the thermal atomic layer deposition of TiSi2 on itself. The slab was cut from the crystal at rev-vdW-DF2's lattice (a = 4.805, b = 8.267, c = 8.541 Å), and is 7.5 Å thick, with its lowest 50% of atoms held and Si and Ti outermost. In rev-vdW-DF2 its surface energy is 10% above that of the lowest face that was tried, (111), at chemical potentials midway between those of the film's equilibria with its two neighbouring solids. In rev-vdW-DF2's tests of this slab with Cl, CO and an adatom, a finer k-mesh than the energies' moved an energy of adsorption by up to 0.01 eV (0.8%), a wider cell (where the site was the same) by 0.008 eV (0.5%), and more held layers by 0.01 eV (0.7%), where the percentages are of those energies' mean size. By rev-vdW-DF2's static energies this ending would take up more Si even at the film's Si-poor limit, so a lone fragment here binds to a face that would probably be partly covered. The film is taken to be this form of the crystal, though it may grow in another, or be amorphous.", "method": "Plane-wave PAW DFT in our DFT code. rev-vdW-DF2 made the structures and vibrations, from starts that learned potentials proposed, and r²SCAN+rVV10, optB88-vdW and RPBE are single points on those structures. optB88-vdW is close kin to rev-vdW-DF2, so their agreement shows little, and RPBE has no dispersion, so it binds large fragments too weakly. A star marks what is adsorbed. Each fragment is alone in its cell on a clean face, where a film that grows is crowded and rough. Energies are electronic, with no zero-point energy unless they say so. The slab is Ti24Si48, with its lowest 36 atoms held, in a cell of 1.11 nm² by 25 Å, with a dipole correction. Its k-mesh is 2×2 shifted for structures and 3×3 shifted for energies, which are extrapolated from a Gaussian smearing of 0.2 eV. Each energy had a search for lower electronic states. rev-vdW-DF2's also tested for a magnet, and the other methods have spin only where it found one. Wavenumbers are with the slab held still, so by the reduced mass the stretch of a bond to one of its atoms is too low, by up to about half where that atom is much the lighter. Reactants and products are each at their lowest found, and apart, from runs that aren't among those timed here. Atoms count as bonded within 1.22 times the sum of their covalent radii plus 0.1 Å, and hollows of different stacking aren't told apart.", "search": "The learned potential PET-MAD began 32 scans, and refined the lowest, which it also tried at 24 other places. Another learned potential climbed from 32 copies of the lowest tops. DFT tried 2 of the lowest paths, and a lower one may exist. Moves between sites and conformers are taken to be faster than the step. One calculator jumped between all these structures, which is the likely cause of any warning on its trajectory's energy.", "known_errors": ["Against 15 barriers of small molecules on Ru, Rh, Ir and NiAl, derived from measurements (three are those of functionals that match molecular beams, one of them RPBE), the mean absolute error was 0.41 eV (46% of the mean size) in rev-vdW-DF2, 0.50 (55%) in r²SCAN+rVV10, 0.35 (39%) in optB88-vdW and 0.16 (18%) in RPBE. On average rev-vdW-DF2 put the 7 from the gas 0.56 eV (77%) too low, the 5 splittings on the surface 0.29 eV (31%) too low and the 3 recombinations 0.28 eV (22%) too high. In rev-vdW-DF2, 29 differences between them of over 0.2 eV (0.87 on average) were 58% off, and 86% had the right sign. So rev-vdW-DF2 missed our pass mark (0.2 eV and 25%, with differences under 50% off and 85% right in sign). RPBE met it. Trends between faces are barely tested. No measured case had a halogen, a precursor or a large ligand, or was on Mo or a silicide.", "In all 26 whole reactions that were checked against tabulated enthalpies (of metal halides, carbonyls and RuO₄), all four methods put the way from the gaseous precursor to the film too far uphill, by a mean 1.6 to 1.9 eV a molecule (47% to 57% of the mean size). Their spread doesn't show this error, and how it's shared among the steps is unknown.", "A random 162 steps were searched again on PET-MAD alone, about three times as hard and from another seed. In rev-vdW-DF2 its top was over 0.1 eV lower (about 14% of a typical barrier) in 24, and that much higher in 11. Only 10 of the lower ones were converged saddles that lead to the products, and those were at most 0.5 eV lower.", "As a test of the program alone, VASP made r²SCAN+rVV10 single points on the same structures for 1099 steps of smaller fragments without spin. Its barriers differed from our DFT code's by a mean 0.004 eV (0.6% of their mean size), and by at most 0.03."], "outcome": "The top is a saddle that was converged on DFT's forces, with a negative curvature along its mode. DFT relaxations from its two sides gave the structures before and after it. Those could stop at 0.05 eV/Å, so either may be a shelf and no true minimum. It's the highest point of a path of several stages, not all of which DFT followed.", "top_above_the_reactants_eV": {"rev-vdW-DF2": 1.89, "r²SCAN+rVV10": 1.85, "optB88-vdW": 1.74, "RPBE": 2.01, "range": "0.27 eV, 14% of their mean size (0.15 eV without RPBE)"}, "reaction_energy_eV": {"rev-vdW-DF2": 0.89, "r²SCAN+rVV10": 0.97, "optB88-vdW": 0.89, "RPBE": 0.94, "range": "0.08 eV, 9% of their mean size (0.08 eV without RPBE)", "signs": "agree"}, "rates": {"about": "By transition-state theory, at kT/h over the highest in free energy of the top and the two sides, with no tunnelling, diffusion or count of equivalent paths. Where two fragments meet, a constant is per site, and is to be multiplied by both coverages. The adsorbate's atoms vibrate harmonically on a rigid slab, with imaginary modes and those under 50 cm⁻¹ raised to that, which understates the entropy of what is loosely bound.", "°C": [200, 300, 400], "forward": {"rev-vdW-DF2_zero_point_change_to_the_top_eV": -0.03, "rev-vdW-DF2_prefactor_over_the_top_at_300_°C_per_s": "4.0e+12", "log10_rate_constant_per_s": {"rev-vdW-DF2": [-7.2, -3.7, -1.3], "r²SCAN+rVV10": [-6.8, -3.4, -1.0], "optB88-vdW": [-5.6, -2.4, -0.1], "RPBE": [-8.5, -4.8, -2.2], "range": [2.9, 2.4, 2.1], "range_without_RPBE": [1.6, 1.3, 1.2]}}, "backward": {"rev-vdW-DF2_zero_point_change_to_the_top_eV": -0.02, "rev-vdW-DF2_prefactor_over_the_top_at_300_°C_per_s": "1.6e+12", "log10_rate_constant_per_s": {"rev-vdW-DF2": [1.8, 3.6, 4.9], "r²SCAN+rVV10": [3.1, 4.7, 5.8], "optB88-vdW": [3.4, 4.9, 6.0], "RPBE": [1.0, 2.9, 4.3], "range": [2.4, 2.0, 1.7], "range_without_RPBE": [1.6, 1.3, 1.1]}}}, "in_rev-vdW-DF2": {"apart": {"Ti(CH3)(Cp)*": "Ti to 3 Si and 2 Ti; C to 1 Ti (×2); H to 1 Ti (×2)", "Ti(CH3)*": "Ti to 3 Si and 2 Ti; C to 1 Ti", "(Cp)*": "C to 1 Ti (×5)"}, "along_the_path": {"before": {"eV_against_the_top_on_the_structures_mesh": -0.03, "parting_Ti1–C14_Å": 2.66, "bonded": "Ti to 4 Si and 3 Ti; C to 1 Ti (×2); H to 1 Ti; C to 1 Si"}, "top": {"eV_against_the_top_on_the_structures_mesh": 0.0, "parting_Ti1–C14_Å": 3.28, "bonded": "Ti to 5 Si and 4 Ti; C to 1 Ti (×2); C to 1 Si"}, "after": {"eV_against_the_top_on_the_structures_mesh": -0.08, "parting_Ti1–C14_Å": 4.05, "bonded": "Ti to 5 Si and 4 Ti; C to 1 Ti (×2); C to 1 Si"}}, "at_the_top": {"bonds_to_the_slab_Å": {"Ti1–Si(s)": [2.46, 2.53, 2.53, 2.88, 2.95], "Ti1–Ti(s)": [2.74, 3.13, 3.25, 3.35], "C2–Ti(s)": [2.22], "C8–Ti(s)": [2.46], "C12–Si(s)": [2.06]}, "own_bonds_Å": {"Ti1–C2": 2.31, "C6–C8": 1.44, "C8–C10": 1.4, "C10–C12": 1.46, "C6–C14": 1.39, "C12–C14": 1.46}, "bader_charge_e": 0.0, "bader_charges_e": {"Ti1": 1.2, "C2": -0.54, "C6": -0.06, "C8": -0.2, "C10": -0.12, "C12": -0.44, "C14": -0.08}, "work_function_eV": {"clean": 4.38, "with_it": 4.01}, "d_band_centre_of_the_bonded_atoms_when_clean_eV": 1.12, "largest_move_of_a_slab_atom_Å": 1.33, "wavenumbers_cm-1": "54 69 101 120 147 170 207 221 246 249 285 325 405 503 572 589 597 702 733 778 810 814 855 875 959 977 1035 1052 1083 1179 1233 1286 1327 1361 1375 1385 1450 2765 2882 2994 3080 3098 3127 3130 3144", "structure_Å": "Ti1 0.00 0.00 0.26; C2 -0.52 -1.61 1.83; H3 0.27 -1.86 2.55; H4 -1.09 -0.74 2.24; H5 -1.28 -2.43 1.86; C6 2.17 0.10 2.97; H7 2.14 -0.98 3.13; C8 3.34 0.81 2.53; H9 4.35 0.40 2.48; C10 3.01 2.17 2.43; H11 3.70 2.99 2.24; C12 1.60 2.33 2.77; H13 1.22 3.25 3.22; C14 1.14 1.00 3.17; H15 0.14 0.78 3.53; Ti(s) 0.13 -1.31 -2.82; Ti(s) -0.86 1.61 -2.29; Si(s) 1.62 0.66 -2.11; Si(s) 1.91 -1.43 -0.58; Si(s) -1.93 -0.97 -0.92; Si(s) 0.95 2.28 0.82; Ti(s) 3.17 0.71 0.08; Ti(s) -0.25 -2.70 -0.08; Si(s) -1.51 2.46 0.15"}}, "doubts": ["Some of these results are doubtful; see the notes after them."], "notes_on_the_results": {"doubts": ["On a rigid slab the saddle has no imaginary mode, so its lowest one is left out of the rates.", "The top moves an atom of the slab by 1.33 Å, so it doesn't simply lie on the face as that was cut."]}, "run_times": ["a search for a fragment's poses with the learned potential PET-MAD (87 atoms): 911 s on 16 vCPUs (AMD EPYC).", "a search for a step's saddles with the learned potential PET-MAD (87 atoms): 2,852 s on 16 vCPUs (AMD EPYC).", "rev-vdW-DF2 search for a saddle and its ends in our DFT code, with the learned potential PET-MAD choosing the steps, 2 runs (87 atoms): 683 to 4,149 s each on 16 vCPUs (Intel Xeon).", "rev-vdW-DF2 relaxation of a slab in our DFT code (72 atoms): 31 s on 16 vCPUs (AMD EPYC).", "rev-vdW-DF2 single point on a slab in our DFT code, with a search for lower electronic states, 3 runs (72 to 87 atoms): 14 to 478 s each on 16 vCPUs (AMD EPYC, Intel Xeon).", "r²SCAN+rVV10 single point on a slab in our DFT code, with a search for lower electronic states, 2 runs (72 to 87 atoms): 104 to 197 s each on 16 vCPUs (AMD EPYC, Intel Xeon).", "optB88-vdW single point on a slab in our DFT code, with a search for lower electronic states, 2 runs (72 to 87 atoms): 31 to 52 s each on 16 vCPUs (AMD EPYC).", "RPBE single point on a slab in our DFT code, with a search for lower electronic states, 2 runs (72 to 87 atoms): 40 to 55 s each on 16 vCPUs (Intel Xeon).", "searches for saddles and their ends with a learned potential, and not DFT (87 atoms): 31 s on one shared H100.", "rev-vdW-DF2 force constants of an adsorbate by finite differences in our DFT code, 3 runs (87 atoms): 618 to 1,270 s each on 16 vCPUs (Intel Xeon)."]}